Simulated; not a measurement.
{"formula": "Lu2ZnO4", "space_group": "Fd-3m", "property": "spin–orbit splittings at the band edges", "method": {"name": "r²SCAN with spin–orbit coupling", "program": "dft", "known_error": "In our tests on 11 semiconductors with no atom heavier than tellurium, r²SCAN's split-off energies were typically 5% under the measured ones (in Carrier and Wei, arXiv:cond-mat/0403409), while its gaps are usually too narrow, and its spin splittings have had only one test against measurement (Sakano et al., arXiv:1205.3005)."}, "notes": ["The bands, and so the gap, were made self-consistent with spin–orbit coupling, with no atom moved.", "The crystal has an inversion, which with time reversal keeps every level twofold, so no band's spins are split.", "r²SCAN puts lutetium's filled 4f level too high, so it may form the valence top here or mix into it, where a real crystal's doesn't.", "The remaining notes are on the crystal's structure and ground state.", "The gap in r²SCAN is typically 20 to 30% too narrow, by our tests."], "values": {"r²SCAN_gap_without_the_coupling_eV": 2.84, "r²SCAN_gap_with_the_coupling_eV": 2.61, "valence_top_at": "Γ", "conduction_bottom_at": "Γ", "valence_split_off_energy_eV": 0.18, "valence_spin_splitting_meV": 0, "valence_spin_splitting_coefficient_α_eV_Å": 0, "conduction_spin_splitting_meV": 0, "conduction_spin_splitting_coefficient_α_eV_Å": 0}, "structure": {"origin_choice": 2, "cell": {"a": 9.089}, "sites": [["Lu", "16c", 0, 0, 0], ["Zn", "8b", 0.375, 0.375, 0.375], ["O", "32e", 0.2439, 0.2439, 0.2439]], "relaxed_in": "r²SCAN", "starting_structure": "a guess, made by putting other elements into a structure that a learned potential had relaxed, and scaling its cell"}, "ground_state": {"method": "r²SCAN", "program": "dft", "energy_above_hull_meV_per_atom": 140, "magnetic_order": "none"}, "notes_on_the_results": {"notes": ["Without the coupling, the valence edge at Γ is a threefold level. With it, the edge there is twofold, counting spins, and a fourfold level lies 179 meV lower, which is the split-off energy. The coupling has the reverse of its sign in p orbitals, so papers often give this energy a minus sign.", "Without the coupling, the conduction edge isn't a threefold level that lies clear of the other bands, so it gets no split-off energy."]}, "run_times": {"this_property": ["r²SCAN+SOC single point with band energies (14 atoms, 4×4×4 k-mesh, with a search for the band edges over many further k-points): 8 s on 16 vCPUs (AMD EPYC)."]}}